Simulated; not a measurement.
{"material": "Sb(0001) on MoC(10−10) (tungsten carbide structure)", "family": "metal films on conducting carbides and nitrides", "design": {"metal": "Sb(0001)", "substrate": "MoC(10-10)"}, "interface": "Sb(0001) on MoC(10−10) (tungsten carbide structure)", "metal_structure": "α-arsenic", "model": "A clean film on a clean face, at 0 K. It is strained to a common cell with at least six of its atoms to a layer, and never to a smaller one or a multiple of that, even where the two lattices match, so it usually meets the face at many different sites. The work of adhesion is the work to part them, or twice the metal's surface energy if that is less. The contact angle follows from it by the Young–Dupré equation.", "method": "r²SCAN+rVV10 with PAW at 450 eV, in the DFT code. The learned potential PET-MAD searched for the face's reconstruction and the film's placing, and DFT relaxed the lowest that it found, with the ceramic's lower half held and the film's outer layers rigid. There is no dipole correction. Each material's crystal and surface energy, and an insulator's band edges, were calculated once beforehand, and aren't among this design's timed runs.", "check_against_measurements": {"summary": "The work of adhesion was compared with published wetting, mostly read at second hand (Samsonov 1980, Xiao 1996, Nicholas 1998, Frage 2002, and others). Nearly all is of liquid drops, whose works were divided by 0.78, the median ratio of the liquids' measured tensions to the calculated surface energies. Only six pairs on these crystals were scored, too few for a verdict. Changes between Ag, Cu, Co and Ni on TiN were 0.89 J/m² off, against 1.68 for predicting none. The one change of substrate was 2.7 J/m² off, against a single doubtful angle for Co on ZrN, so the least change is supported only for a change of metal. On TiN and TiC, Ag, Cu, Co and Sn came out 0.5 to 1.2 J/m² too high. Pairs that reacted in the laboratory or were disputed were left out, though some are allowed here, such as Co on TiC. The angle was not scored, and the height is unchecked. Those six are all on the rock salt structure. Two that were found later, Cu on Mo₂C and Ag on Ti₂SnC, were missed by 0.1 and 0.2 J/m². The second was calculated to wet fully, so its value is just twice silver's surface energy. The other structures are unchecked, as are films of Sb, Bi and compounds.", "properties": {"work of adhesion": {"bar": "missed, with an error in a change of 1.30 J/m² where at most 0.45 was allowed, on 4 independent changes where 8 were needed", "least_change_taken_as_resolved": "1.5 J/m²"}}}, "work_of_adhesion_J_per_m2": 0.6, "work_to_part_J_per_m2": 1.06, "work_to_part_before_sides_relax_J_per_m2": 1.28, "work_to_part_by_PET_MAD_J_per_m2": 0.55, "given_back_as_sides_relax_J_per_m2": {"film": 0.08, "ceramic": 0.15}, "contact_angle_degrees": 0, "metal_surface_energy_J_per_m2": 0.3, "ceramic_surface_energy_mean_of_both_faces_J_per_m2": 3.73, "first_layer_above_highest_ceramic_atom_angstrom": 1.98, "first_layer_to_nearest_ceramic_atom": {"Sb–Mo": {"least_angstrom": 2.86, "mean_angstrom": 3.01, "film_atoms": 6, "film_atoms_near_the_least": 5, "near_means_within_angstrom": 0.35}, "Sb–C": {"least_angstrom": 2.17, "mean_angstrom": 2.32, "film_atoms": 6, "film_atoms_near_the_least": 5, "near_means_within_angstrom": 0.35}}, "in_the_top_angstrom_of_a_cell_of_the_bare_face": "1 C and 1 Mo", "area_angstrom2": 98.2, "film_principal_strains": [0.0373, -0.0276], "angle_as_laid_between_film_shortest_in_plane_bond_and_face_shortest_repeat_degrees": 27.3, "k_mesh": [3, 2, 1], "crystals": ["MoC is indexed in P-6m2, with a = 2.906 Å, c = 2.815 Å, as DFT relaxed it. It started from the Materials Project's entry mp-2305, which PET-MAD relaxed first.", "Sb is indexed in R-3m, with a = 4.328 Å, c = 11.344 Å, as DFT relaxed it. It started from the Crystallography Open Database's entry 9009655, which PET-MAD relaxed first."], "structure_relaxed_by_PET_MAD": {"cell_angstrom": [[-8.718, 0.0, 0.0], [2.906, -11.26, 0.0], [0.0, 0.0, 30.37]], "elements": ["Mo", "Mo", "Mo", "Mo", "Mo", "Mo", "Mo", "Mo", "Mo", "Mo", "Mo", "Mo", "C", "C", "C", "C", "C", "C", "C", "C", "C", "C", "C", "C", "Mo", "Mo", "Mo", "Mo", "Mo", "Mo", "Mo", "Mo", "Mo", "Mo", "Mo", "Mo", "C", "C", "C", "C", "C", "C", "C", "C", "C", "C", "C", "C", "Mo", "Mo", "Mo", "Mo", "Mo", "Mo", "Mo", "Mo", "Mo", "Mo", "Mo", "Mo", "C", "C", "C", "C", "C", "C", "C", "C", "C", "C", "C", "C", "Mo", "Mo", "Mo", "Mo", "Mo", "Mo", "Mo", "Mo", "Mo", "Mo", "Mo", "Mo", "C", "C", "C", "C", "C", "C", "C", "C", "C", "C", "C", "C", "Sb", "Sb", "Sb", "Sb", "Sb", "Sb", "Sb", "Sb", "Sb", "Sb", "Sb", "Sb", "Sb", "Sb", "Sb", "Sb", "Sb", "Sb", "Sb", "Sb", "Sb", "Sb", "Sb", "Sb", "Sb", "Sb", "Sb", "Sb", "Sb", "Sb", "Sb", "Sb", "Sb", "Sb", "Sb", "Sb"], "positions_angstrom": [[-1.448, -7.036, 5.885], [-4.354, -7.036, 5.885], [1.458, -7.036, 5.885], [-1.448, -4.221, 5.885], [-4.354, -4.221, 5.885], [-7.26, -4.221, 5.885], [-1.448, -1.406, 5.885], [-4.354, -1.406, 5.885], [-7.26, -1.406, 5.885], [1.458, -9.851, 5.885], [-1.448, -9.851, 5.885], [-4.354, -9.851, 5.885], [-2.902, -5.629, 5.5], [-5.808, -5.629, 5.5], [0.004, -5.629, 5.5], [-2.902, -2.814, 5.5], [-5.808, -2.814, 5.5], [0.004, -2.814, 5.5], [0.004, -11.258, 5.5], [-2.902, -11.258, 5.5], [-5.808, -11.258, 5.5], [0.004, -8.444, 5.5], [-2.902, -8.444, 5.5], [-5.808, -8.444, 5.5], [0.0, -8.445, 8.004], [-2.906, -8.445, 8.004], [-5.812, -8.445, 8.004], [0.0, -5.63, 8.004], [-2.906, -5.63, 8.004], [-5.812, -5.63, 8.004], [0.0, -2.815, 8.004], [-2.906, -2.815, 8.004], [-5.812, -2.815, 8.004], [-8.718, -0.0, 8.004], [-2.906, -0.0, 8.004], [-5.812, -0.0, 8.004], [-1.453, -7.037, 8.832], [-4.359, -7.037, 8.832], [1.453, -7.037, 8.832], [-1.453, -4.222, 8.832], [-4.359, -4.222, 8.832], [-7.265, -4.222, 8.832], [-1.453, -1.408, 8.832], [-4.359, -1.408, 8.832], [-7.265, -1.408, 8.832], [1.453, -9.852, 8.832], [-1.453, -9.852, 8.832], [-4.359, -9.852, 8.832], [-1.457, -8.451, 10.511], [-4.358, -8.449, 10.508], [1.452, -8.451, 10.514], [-1.454, -5.631, 10.494], [-4.357, -5.631, 10.492], [1.449, -5.63, 10.492], [-1.455, -2.809, 10.506], [-4.357, -2.812, 10.504], [-7.266, -2.81, 10.514], [-1.453, 0.002, 10.521], [-4.359, 0.0, 10.518], [-7.266, -0.003, 10.526], [-2.904, -7.047, 11.34], [-5.805, -7.055, 11.321], [-0.014, -7.054, 11.323], [-2.904, -4.233, 11.326], [-5.799, -4.216, 11.312], [-0.018, -4.214, 11.314], [-2.907, -1.403, 11.354], [-5.806, -1.412, 11.365], [-0.006, -1.405, 11.372], [-0.004, -9.859, 11.355], [-2.914, -9.861, 11.365], [-5.802, -9.861, 11.368], [-0.007, -8.415, 13.04], [-2.921, -8.438, 13.047], [-5.799, -8.434, 13.046], [-0.012, -5.635, 12.99], [-2.892, -5.635, 13.017], [-5.838, -5.64, 12.976], [-0.026, -2.839, 13.043], [-2.904, -2.83, 13.016], [-5.792, -2.833, 13.043], [2.92, -11.249, 13.073], [-0.004, -11.262, 13.063], [-2.912, -11.255, 13.056], [-1.461, -7.04, 13.743], [-4.365, -6.978, 13.785], [1.447, -7.052, 13.639], [-1.446, -4.233, 13.731], [-4.378, -4.268, 13.767], [-7.266, -4.206, 13.555], [-1.501, -1.414, 13.802], [-4.321, -1.417, 13.78], [-7.263, -1.444, 13.812], [1.466, -9.839, 13.8], [-1.474, -9.847, 13.808], [-4.352, -9.874, 13.753], [-4.365, -13.006, 15.964], [-8.688, -12.898, 15.642], [-6.324, -16.85, 15.78], [-3.867, -20.562, 15.895], [-10.452, -16.848, 15.622], [-8.168, -20.585, 15.788], [-4.128, -15.611, 17.291], [-8.395, -15.55, 17.374], [-6.076, -19.304, 17.388], [-6.555, -11.752, 17.474], [-10.421, -19.249, 17.548], [-10.937, -11.734, 17.442], [-4.304, -10.536, 19.578], [-8.664, -10.536, 19.578], [-6.242, -14.289, 19.578], [-3.82, -18.042, 19.578], [-10.601, -14.289, 19.578], [-8.179, -18.042, 19.578], [-4.143, -13.038, 21.089], [-8.502, -13.038, 21.089], [-6.08, -16.791, 21.089], [-3.659, -20.544, 21.089], [-10.439, -16.791, 21.089], [-8.018, -20.544, 21.089], [-3.982, -15.54, 23.36], [-8.341, -15.54, 23.36], [-5.919, -19.293, 23.36], [-6.403, -11.787, 23.36], [-10.278, -19.293, 23.36], [-10.762, -11.787, 23.36], [-4.304, -10.536, 24.87], [-8.664, -10.536, 24.87], [-6.242, -14.289, 24.87], [-3.82, -18.042, 24.87], [-10.601, -14.289, 24.87], [-8.179, -18.042, 24.87]]}, "structure_relaxed_by_DFT": {"cell_angstrom": [[-8.718, 0.0, 0.0], [2.906, -11.26, 0.0], [0.0, 0.0, 30.37]], "elements": ["Mo", "Mo", "Mo", "Mo", "Mo", "Mo", "Mo", "Mo", "Mo", "Mo", "Mo", "Mo", "C", "C", "C", "C", "C", "C", "C", "C", "C", "C", "C", "C", "Mo", "Mo", "Mo", "Mo", "Mo", "Mo", "Mo", "Mo", "Mo", "Mo", "Mo", "Mo", "C", "C", "C", "C", "C", "C", "C", "C", "C", "C", "C", "C", "Mo", "Mo", "Mo", "Mo", "Mo", "Mo", "Mo", "Mo", "Mo", "Mo", "Mo", "Mo", "C", "C", "C", "C", "C", "C", "C", "C", "C", "C", "C", "C", "Mo", "Mo", "Mo", "Mo", "Mo", "Mo", "Mo", "Mo", "Mo", "Mo", "Mo", "Mo", "C", "C", "C", "C", "C", "C", "C", "C", "C", "C", "C", "C", "Sb", "Sb", "Sb", "Sb", "Sb", "Sb", "Sb", "Sb", "Sb", "Sb", "Sb", "Sb", "Sb", "Sb", "Sb", "Sb", "Sb", "Sb", "Sb", "Sb", "Sb", "Sb", "Sb", "Sb", "Sb", "Sb", "Sb", "Sb", "Sb", "Sb", "Sb", "Sb", "Sb", "Sb", "Sb", "Sb"], "positions_angstrom": [[-1.448, -7.036, 5.885], [-4.354, -7.036, 5.885], [1.458, -7.036, 5.885], [-1.448, -4.221, 5.885], [-4.354, -4.221, 5.885], [-7.26, -4.221, 5.885], [-1.448, -1.406, 5.885], [-4.354, -1.406, 5.885], [-7.26, -1.406, 5.885], [1.458, -9.851, 5.885], [-1.448, -9.851, 5.885], [-4.354, -9.851, 5.885], [-2.902, -5.629, 5.5], [-5.808, -5.629, 5.5], [0.004, -5.629, 5.5], [-2.902, -2.814, 5.5], [-5.808, -2.814, 5.5], [0.004, -2.814, 5.5], [0.004, -11.258, 5.5], [-2.902, -11.258, 5.5], [-5.808, -11.258, 5.5], [0.004, -8.444, 5.5], [-2.902, -8.444, 5.5], [-5.808, -8.444, 5.5], [0.0, -8.445, 8.004], [-2.906, -8.445, 8.004], [-5.812, -8.445, 8.004], [0.0, -5.63, 8.004], [-2.906, -5.63, 8.004], [-5.812, -5.63, 8.004], [0.0, -2.815, 8.004], [-2.906, -2.815, 8.004], [-5.812, -2.815, 8.004], [-8.718, -0.0, 8.004], [-2.906, -0.0, 8.004], [-5.812, -0.0, 8.004], [-1.453, -7.037, 8.832], [-4.359, -7.037, 8.832], [1.453, -7.037, 8.832], [-1.453, -4.222, 8.832], [-4.359, -4.222, 8.832], [-7.265, -4.222, 8.832], [-1.453, -1.408, 8.832], [-4.359, -1.408, 8.832], [-7.265, -1.408, 8.832], [1.453, -9.852, 8.832], [-1.453, -9.852, 8.832], [-4.359, -9.852, 8.832], [-1.451, -8.45, 10.524], [-4.36, -8.45, 10.523], [1.452, -8.451, 10.524], [-1.455, -5.631, 10.517], [-4.356, -5.632, 10.516], [1.453, -5.631, 10.513], [-1.45, -2.813, 10.522], [-4.36, -2.813, 10.521], [-7.264, -2.81, 10.526], [-1.45, -0.002, 10.531], [-4.359, -0.001, 10.527], [-7.266, -0.003, 10.534], [-2.909, -7.045, 11.345], [-5.81, -7.045, 11.344], [0.002, -7.044, 11.341], [-2.905, -4.22, 11.341], [-5.813, -4.22, 11.335], [0.002, -4.221, 11.343], [-2.904, -1.408, 11.358], [-5.811, -1.405, 11.37], [0.0, -1.402, 11.376], [0.0, -9.859, 11.364], [-2.904, -9.856, 11.362], [-5.811, -9.858, 11.368], [-0.004, -8.425, 13.034], [-2.915, -8.427, 13.041], [-5.792, -8.429, 13.05], [0.01, -5.638, 13.027], [-2.896, -5.636, 13.015], [-5.846, -5.629, 12.992], [-0.014, -2.837, 13.045], [-2.904, -2.847, 13.025], [-5.803, -2.836, 13.044], [2.907, -11.256, 13.068], [-0.003, -11.255, 13.054], [-2.899, -11.262, 13.052], [-1.455, -7.056, 13.682], [-4.36, -6.982, 13.736], [1.451, -7.069, 13.668], [-1.443, -4.23, 13.704], [-4.37, -4.256, 13.727], [-7.262, -4.193, 13.636], [-1.48, -1.409, 13.775], [-4.333, -1.407, 13.748], [-7.256, -1.423, 13.804], [1.455, -9.844, 13.787], [-1.457, -9.856, 13.781], [-4.351, -9.881, 13.697], [-4.389, -12.963, 15.955], [-8.697, -12.869, 15.64], [-6.366, -16.724, 15.828], [-3.832, -20.434, 15.834], [-10.457, -16.831, 15.644], [-8.114, -20.563, 15.783], [-4.123, -15.543, 17.227], [-8.473, -15.482, 17.371], [-6.041, -19.258, 17.336], [-6.59, -11.648, 17.372], [-10.338, -19.202, 17.431], [-10.926, -11.716, 17.362], [-4.288, -10.511, 19.532], [-8.647, -10.511, 19.532], [-6.225, -14.264, 19.532], [-3.803, -18.017, 19.532], [-10.584, -14.264, 19.532], [-8.162, -18.017, 19.532], [-4.126, -13.013, 21.042], [-8.485, -13.013, 21.042], [-6.064, -16.766, 21.042], [-3.642, -20.52, 21.042], [-10.422, -16.766, 21.042], [-8.001, -20.52, 21.042], [-3.965, -15.515, 23.314], [-8.324, -15.515, 23.314], [-5.902, -19.268, 23.314], [-6.386, -11.762, 23.314], [-10.261, -19.268, 23.314], [-10.745, -11.762, 23.314], [-4.288, -10.511, 24.824], [-8.647, -10.511, 24.824], [-6.225, -14.264, 24.824], [-3.803, -18.017, 24.824], [-10.584, -14.264, 24.824], [-8.162, -18.017, 24.824]]}, "work_of_adhesion_is_capped": "The calculated work to part is larger than the metal's own work of cohesion, so the work of adhesion is the latter. The work to part is the interface's, and a margin of under about 0.1 J/m² doesn't settle which would break first.", "run_times": ["search of a film's placings with PET-MAD (132 atoms): 70 s on 16 vCPUs (Intel Xeon).", "r²SCAN+rVV10 relaxation of a slab, 5 runs (36 to 132 atoms): 27 to 555 s each on 16 vCPUs (AMD EPYC, Intel Xeon)."]}